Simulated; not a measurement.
{"formula": "Ba2As", "space_group": "Cmce", "property": "Bader charges", "method": {"name": "r²SCAN+rVV10, with Bader's analysis of the density", "program": "our DFT code", "known_error": "In our tests on over 100 crystals, our DFT code's and VASP's mean charges of an element differed by 0.01 e in the median, and by about 0.3 e at most, in perchlorates, where our DFT code's match a calculation with all the electrons."}, "notes": ["A Bader charge is not an oxidation state: in a salt it's usually smaller, and in an alloy it also counts how the atoms share the space.", "Our own script averages the atoms' charges, and gives any maximum of the density on a bond between two like atoms of a non-metal or metalloid to those atoms."], "caution": "Some of these results are doubtful; see the notes after them.", "structure": {"cell": {"a": 4.772, "b": 8.148, "c": 15.802}, "sites": [["Ba", "8f", 0, 0.1647, 0.3903], ["As", "4a", 0, 0, 0]], "relaxed_in": "r²SCAN+rVV10", "starting_structure": "a calculated one from the Alexandria database"}, "values": {"mean_charges_e": null}, "ground_state": {"method": "r²SCAN+rVV10", "program": "our DFT code", "energy_above_hull_meV_per_atom": 71, "magnetic_order": "ferromagnetic", "kind_of_order_is_decided_in_this_method": false}, "notes_on_the_results": {"notes": ["A run for this analysis departs from the ground state's: a moment differs by 0.83 μB. So one of the two isn't converged, or they are in different states. For that reason its figures, which follow, don't count as the crystal's values.", "Bader charges, in e, as each element's mean: Ba +0.95 and As −1.90.", "The atoms' regions have mean volumes, in Å³, of: Ba 52.0 and As 49.7.", "The remaining notes are on the crystal's structure and ground state.", "Another structure of this formula, one from the Materials Project in space group I4/mmm, lies 6 meV per atom below the crystal.", "The magnetic order is undecided, since a rougher run with opposed spins, which are slight within the atomic spheres, ended near or below parallel spins and wasn't followed up. DFT often gives a metal weak moments that the real one lacks, so this one's may not be real."]}, "run_times": {"this_property": ["Our DFT code, r²SCAN+rVV10 single point with Bader charges, 2 runs (6 atoms, 324 k-points, spin-polarised): 26 to 34 s each on 16 vCPUs (AMD EPYC)."]}}